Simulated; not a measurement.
{"formula": "HoMoB4", "space_group": "Pbam", "property": "point defect", "of": {"defect": "C on B's site", "site": ["B", "4h", 0.1142, 0.5476, 0.5]}, "method": {"name": "HSE06 supercell at one k-point, with the atoms held where r²SCAN left them after a search in PBEsol, and corrected for its size", "program": "VASP 6.6.1, with our DFT code for the band gap and the permittivities, and pydefect 0.10.1 for the correction"}, "notes": ["Only the nearest neighbours are listed, so longer bonds may be left out.", "A shallow level's depth isn't the hybrid's own, since the model takes its mass and permittivity from the study in r²SCAN.", "The remaining notes are on the crystal's structure and ground state.", "Ho is calculated as trivalent, with its 4f electrons held in the core, so their moment and levels are left out. Its PAW file is pslibrary's, regenerated with an added f projector that was set by agreement with VASP.", "In an intermetallic compound, boride, carbide or silicide of a transition metal, the gap in r²SCAN can be too wide as well as too narrow."], "caution": "Some of these results are doubtful; see the notes after them.", "structure": {"cell": {"a": 6.003, "b": 11.597, "c": 3.609}, "sites": [["Ho", "4g", 0.1274, 0.1494, 0], ["Mo", "4g", 0.129, 0.4168, 0], ["B", "4h", 0.0238, 0.6937, 0.5], ["B", "4h", 0.1142, 0.5476, 0.5], ["B", "4h", 0.1333, 0.9682, 0.5], ["B", "4h", 0.2132, 0.8139, 0.5]], "relaxed_in": "r²SCAN", "starting_structure": "a calculated one from the Materials Project"}, "values": {"host_band_gap_eV": 0.51, "stable_charges": [1, 0], "further_charges_may_be_stable": true, "transition_levels": [{"charges": "+1/0", "above_valence_band_eV": 0.51, "below_conduction_band_eV": 0.0, "kind": "shallow donor"}]}, "ground_state": {"method": "r²SCAN", "program": "our DFT code", "energy_above_hull_meV_per_atom": 0, "magnetic_order_without_4f_moments": "none"}, "notes_on_the_results": {"notes": ["Charges from +1 to −1 were calculated, in a supercell of 96 atoms whose images lie 9.4 Å apart. There, at one mean-value k-point, away from Γ, VASP relaxed twelve defect structures with PBEsol, and then, with r²SCAN, the best at each charge that the defect held. A relaxation stops, often at its first step in the second functional, once it is predicted to gain under 4 meV more in the first or 8 meV in the second, and that gain is counted. One that runs out of steps may have up to 50 meV left. The size correction (after Kumagai and Oba) uses a static permittivity of 29 to 35 by axis, from our DFT code's perturbation theory with r²SCAN. That functional gives this crystal a direct gap of only 0.46 eV, so the permittivity is a rough one, from a coarse k-mesh that avoids the points of high symmetry. Of three sites it is on the one that is lowest at a charge of +1, by 0.03 and 0.11 eV in PBEsol. Its other charges were started only there, and on another site its levels may differ. Of the four sites that B has, only three were calculated.", "VASP then ran HSE06 on two of the defect's structures and on the perfect cell, with the atoms held. Those are the states that were stable in r²SCAN or might become so, and the hybrid hasn't tested any other charge. The valence-band top is the perfect cell's highest level, moved by r²SCAN's step from its k-point to the true top, and the gap of 0.5 eV is HSE06's by our DFT code. The 4f electrons of Ho are held in the core, so any band edge, level or trapping that they would bring is left out.", "As the Fermi level rises through the gap, the defect's charge goes from +1 to 0. (+1/0) is shallow: no deeper state of its electron was found, and a hydrogen-like model with a calculated band mass of 0.49 free-electron masses binds it by under 0.01 eV. No negative state was found to be stable in the gap.", "Counting from the valence-band top, the study from r²SCAN's energies, in the same gap, has (+1/0) shallow, under 0.01 eV from the conduction-band bottom by a hydrogen-like model.", "At a charge of +1, it has 3 B at 1.69 to 1.72 Å, where B had 3 B at 1.77 Å.", "At a charge of −1 the extra electrons spread widely from each of the search's usual starting structures that settled in PBEsol, whose conduction band lies too low. So four distorted starting structures were relaxed again at a k-point where that band lies 0.14 eV higher. None gave a settled structure with those electrons localised in the gap. A DX centre isn't ruled out."], "on_the_method": {"known_error": "Twenty donors' levels were 0.13 eV from measured ones on average, but the eight deeper than 0.1 eV were 0.3 off and the worst 1.2."}}, "run_times": {"this_property": ["Our DFT code, r²SCAN single point (24 atoms, 32 k-points): 18 s on 4 vCPUs (Intel Xeon).", "Our DFT code, HSE06 single point with band energies (24 atoms, 64 k-points, bands at 6 k-points): 5.6 min on 16 vCPUs (Intel Xeon).", "Our DFT code, r²SCAN single point with band energies (24 atoms, 72 k-points, bands at 4 k-points): 20 s on 4 vCPUs (Intel Xeon).", "Our DFT code, r²SCAN DFPT permittivity and Born charges with their ground state (24 atoms, 30 k-points): 70 s on 16 vCPUs (AMD EPYC).", "Our DFT code, r²SCAN DFPT Γ-point phonons with their ground state (24 atoms, 30 k-points): 23 min on 16 vCPUs (Intel Xeon).", "pydefect, finite-size charge corrections, 12 runs: 2 to 3 s each on 4 vCPUs, summing to 30 s.", "Its runs, timed or not, include those on the perfect crystal, and the semilocal search for the defect's structures."]}}